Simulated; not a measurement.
{"formula": "SrAg2SiSeS3", "space_group": "P1", "property": "band gap under pressure", "method": {"name": "r²SCAN, from cells of slightly less and more volume with the shape and atoms relaxed, at 0 K", "program": "dft", "known_error": "In our tests of r²SCAN on nine mostly stiff crystals without moments, the gap's dE/d ln V was on average 1.0 eV from the measured one and its dE/dP 7 meV per GPa, though a soft crystal's error per GPa can be many times that."}, "notes": ["The remaining notes are on the crystal's structure and ground state.", "r²SCAN puts Cu's and Ag's filled d levels too high, so such a compound's gap is typically 0.6 to 1.1 eV too narrow, and can close."], "caution": "Some of these results are doubtful; see the notes after them.", "values": {"gap_slope_with_pressure_meV_per_GPa": -21.7, "gap_slope_with_log_volume_eV": 0.98, "least_direct_gap_slope_with_log_volume_eV": 1.96, "hydrostatic_bulk_modulus_GPa": 44.9}, "structure": {"cell": {"a": 6.167, "b": 6.19, "c": 6.189, "alpha": 111.87, "beta": 102.84, "gamma": 112.93}, "sites": [["Ag", "1a", 0, 0, 0], ["Ag", "1a", 0.4114, -0.0004, 0.3831], ["Sr", "1a", 0.2029, 0.5058, 0.6864], ["Si", "1a", 0.688, 0.4887, 0.1705], ["Se", "1a", 0.0402, 0.8768, 0.5289], ["S", "1a", 0.352, 0.493, 0.2], ["S", "1a", 0.6769, 0.1353, 0.1571], ["S", "1a", 0.7204, 0.4972, 0.838]], "relaxed_in": "r²SCAN", "starting_structure": "a calculated one from the Open Quantum Materials Database"}, "ground_state": {"method": "r²SCAN", "program": "dft", "energy_above_hull_meV_per_atom": 16, "band_gap_eV": 1.0, "magnetic_order": "none"}, "notes_on_the_results": {"notes": ["With 2% less and more volume (steps of 0.02 in ln V), and the shape and atoms relaxed, the pressure changes by +0.96 and −0.84 GPa, which is a bulk modulus of 44.9 GPa. Each 1% of volume changes a by 0.34%, b by 0.31% and c by 0.37%, and the angles too.", "The r²SCAN gap changes by −18 meV when squeezed and by +21 meV when stretched, so dE/d ln V is 0.98 eV and dE/dP is −21.7 meV per GPa.", "The least direct gap changes by −39 meV when squeezed and by +39 meV when stretched, so its dE/d ln V is 1.96 eV and its dE/dP is −43.6 meV per GPa.", "A slope of under 1 eV in the volume is within the method's error, so even its sign is unsure."]}, "run_times": {"this_property": ["r²SCAN relaxation in a fixed cell, 11 runs (8 atoms, 6×6×6 k-mesh): from 12 s (1 step) to 47 s (5 steps) on 16 vCPUs, summing to 5.1 min.", "r²SCAN single point with band energies, 2 runs (8 atoms, bands at 119 k-points): 12 s (5×5×5 k-mesh) and 14 s (4×4×4 k-mesh) on 16 vCPUs (AMD EPYC).", "r²SCAN single point with band energies (8 atoms, 4×4×4 k-mesh, bands at 119 k-points): 33 s on 4 vCPUs (AMD EPYC).", "Together these used 90 vCPU-minutes."]}}